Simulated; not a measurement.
{"formula": "KLu2CuS4", "space_group": "Cmcm", "property": "band gap", "method": {"name": "HSE06, without phonons or spin–orbit coupling, but for the values that name the coupling", "program": "dft", "known_error": "In our tests on 80 compounds of Cu or Ag, HSE06 missed the measured gap by 0.35 eV on average, and was usually too narrow."}, "notes": ["Coordinates of k are in the reciprocal axes of the conventional cell."], "values": {"band_gap_eV": 2.02, "gap_type": "indirect", "valence_top_at": "Γ", "conduction_bottom_at": "zone-boundary point k = (0, 1, 0)", "least_direct_gap_eV": 2.19, "least_direct_gap_at": "zone-boundary point k = (0, 1, 0)", "band_gap_with_spin_orbit_eV": 2.01}, "structure": {"cell": {"a": 3.88, "b": 13.219, "c": 13.51}, "sites": [["K", "4c", 0, 0.1103, 0.25], ["Lu", "8f", 0, 0.3659, 0.0633], ["Cu", "4c", 0, 0.8364, 0.25], ["S", "4a", 0, 0, 0], ["S", "4c", 0, 0.4312, 0.25], ["S", "8f", 0, 0.2629, 0.609]], "relaxed_in": "r²SCAN", "starting_structure": "a calculated one, made by putting other elements into a structure from the Materials Project or the Crystallography Open Database and relaxing it with the learned potential PET-OMat"}, "ground_state": {"method": "r²SCAN", "program": "dft", "energy_above_hull_meV_per_atom": 0, "band_gap_eV": 1.27, "magnetic_order": "none"}, "notes_on_the_results": {"notes": ["The gap with spin–orbit coupling is HSE06's, less the 0.01 eV that the coupling takes from the gap in r²SCAN on this structure."]}, "run_times": {"this_property": ["HSE06 single point with band energies (16 atoms, 40 k-points, bands at 2 k-points): 25 s on 16 vCPUs (AMD EPYC 9R45).", "r²SCAN+SOC single point with band energies (16 atoms, 24 k-points, with a search for the band edges over many further k-points): 27 s on 16 vCPUs (Intel Xeon).", "Together these used 14 vCPU-minutes.", "Of these, the runs added for a study of the band edges with spin–orbit coupling (methods run: r²SCAN+SOC) used 7.2 vCPU-minutes.", "A calculation may also rest on runs that weren't added for it."]}}